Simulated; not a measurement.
{"formula": "Ca2MgGa6", "space_group": "P-3m1", "property": "electric field gradients and quadrupole couplings", "method": {"name": "r²SCAN", "program": "dft", "known_error": "In our tests on 74 crystals, 83 quadrupole couplings of various elements lay typically 10% from the measured ones, and within 25% four times in five, though small ones can be far off."}, "notes": ["The gradients are for atoms at rest. Vzz is the tensor's principal value of largest size. A coupling is the size of eQVzz/h, for the isotope's tabulated quadrupole moment Q (Stone, IAEA, INDC(NDS)-0833, 2021)."], "caution": "Some of these results are doubtful; see the notes after them.", "structure": {"cell": {"a": 5.951, "c": 5.973}, "sites": [["Ca", "2d", "1/3", "2/3", 0.1442], ["Mg", "1a", 0, 0, 0], ["Ga", "6i", 0.182, 0.818, 0.6563]], "relaxed_in": "r²SCAN", "starting_structure": "a calculated one from the Alexandria database"}, "values": {"sites": {"Ca": {"Vzz_1e21_V_per_m2": 0.52, "asymmetry": 0.0, "isotope": "43Ca", "quadrupole_coupling_size_MHz": 0.515, "highest_NQR_line_MHz": 0.11}, "Mg": {"Vzz_1e21_V_per_m2": -0.29, "asymmetry": 0.0, "isotope": "25Mg", "quadrupole_coupling_size_MHz": 1.39, "highest_NQR_line_MHz": 0.416}, "Ga": {"Vzz_1e21_V_per_m2": -4.39, "asymmetry": 0.6, "Vzz_axis": "along c", "isotope": "69Ga", "quadrupole_coupling_size_MHz": 18.1, "highest_NQR_line_MHz": 9.59}}}, "ground_state": {"method": "r²SCAN", "program": "dft", "energy_above_hull_meV_per_atom": 70, "magnetic_order": "none"}, "notes_on_the_results": {"notes": ["By Löwdin's projections, Ga's p orbital along the axis of Vzz holds 0.87 electrons, and the two across it 0.69 each on average. These counts move charge from anions to cations, so they compare only between sites with like neighbours, and to about 0.03 electron. In our tests an imbalance of under 0.2 electron followed the gradient poorly.", "At Ca and Mg, a coarser mesh of k-points may change the gradient by up to a quarter, or by 0.04 × 10²¹ V/m² where it is small."]}, "run_times": {"this_property": ["r²SCAN single point with electric field gradients, 2 runs (9 atoms): 10 s (1,152 k-points) and 18 s (2,688 k-points) on 16 vCPUs (AMD EPYC).", "r²SCAN single point (9 atoms, 675 k-points): 17 s on 4 vCPUs (AMD EPYC).", "Together these used 8.6 vCPU-minutes."]}}